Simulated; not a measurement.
{"formula": "FeTe", "space_group": "Cmme", "property": "the elastic constants, and the bulk, shear and Young's moduli", "method": {"name": "small strains, starting from the crystal as relaxed in r²SCAN+rVV10", "program": "our DFT code", "run_in": "r²SCAN+rVV10", "as_run": ["Our DFT code strained the relaxed crystal, in r²SCAN+rVV10."], "by_quantity": ["bulk modulus: r²SCAN+rVV10, Hill's mean"], "in_general": "The cell is strained slightly along each independent direction, its atoms are relaxed, and the elastic constants are read from the stresses, in the ground state's own method and magnetic order. The moduli are Hill's means for a dense polycrystal at 0 K. They say how a perfect crystal gives at first, and nothing of when it yields or breaks. Our DFT code, VASP or ABINIT gives the forces and stresses, and our own scripts fit the constants to them. Outside our DFT code they also relax the atoms, and they correct VASP's stress for its cutoff.", "caveats": ["Real crystals have extra Fe between the layers, as in Fe₁.₀₅Te. It is left out here."]}, "notes": ["Our DFT code strained the relaxed crystal, in r²SCAN+rVV10."], "structure": {"cell": {"a": 5.499, "b": 5.883, "c": 6.217}, "sites": [["Fe", "4a", 0.25, 0, 0], ["Te", "4g", 0, 0.25, 0.2675]], "relaxed_in": "r²SCAN+rVV10", "starting_structure": "a calculated one from the Materials Project"}, "values": {"bulk_modulus_in_GPa": 24, "shear_modulus_in_GPa": 18, "Young's_modulus_in_GPa": 42}, "notes_on_the_results": {"notes": ["Elastic constants in GPa (atoms relaxed under strains of about 1%, x along a and y in the plane of a and b): C₁₁ = 72.5, C₁₂ = 10.0, C₁₃ = 11.9, C₂₂ = 57.8, C₂₃ = 11.6, C₃₃ = 29.9, C₄₄ = 12.6, C₅₅ = 15.5, C₆₆ = 22.6.", "A polycrystal, by Hill's mean: bulk modulus 23.8 GPa, shear modulus 17.6 GPa, Young's modulus 42.3 GPa, Poisson's ratio 0.20."]}, "run_times": {"this_calculation": ["Our DFT code, r²SCAN+rVV10 relaxation in a fixed cell for the elastic constants, 4 runs (8 atoms, 256 k-points, spin-polarised): from 14 s to 29 s (both of those: 4 steps) on 16 vCPUs, summing to 71 s.", "Our DFT code, r²SCAN+rVV10 relaxation in a fixed cell for the elastic constants, 3 runs (8 atoms, 256 k-points, spin-polarised): from 3 s (1 step) to 4 s (4 steps) on one H100 GPU, summing to 11 s.", "Together these used 19 vCPU-minutes and 11 s of an H100."]}}